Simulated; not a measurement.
{"formula": "MoFeB", "space_group": "Pnma", "property": "magnetic ground state among collinear orders", "method": {"name": "r²SCAN", "program": "dft", "known_error": "On metals of V to Ni other than oxides and halides in our tests, it told rightly whether a magnet has a net moment or is an antiferromagnet in 82 of 96, made strong magnets' net moments 14% too large on average, and gave moments to 13 of 22 that have no magnetic order. Its competing phases and elements may have used any of our builds. Put on one zero, their energies agreed within 0.13 meV per atom in nine of ten, but about one magnetic run in fifty ended in another state."}, "notes": ["The moments are spins alone, and a site's is that within a sphere whose radius is about 0.4 of its atom's shortest bond.", "r²SCAN puts the magnetic metals Cr, Fe and Co too low in energy beside many of their compounds, so one that has been made can seem unstable, most of all where that element is among its competing phases.", "Plain r²SCAN's moments in the antiferromagnetic metals that we tested were about right where the measured ones are large, but 1 to 2 μB too high where those are about 2 μB or less. Plain r²SCAN also gives moments, small or large, to many metals that have no magnetic order."], "caution": "Some of these results are doubtful; see the notes after them.", "values": {"magnetic_order": "antiferromagnetic", "kind_of_order_is_decided_in_this_method": true, "net_moment_μB_per_formula_unit": 0.0, "site_moments_μB": {"Mo": [0.02, -0.02], "Fe": [2.15, -2.15, 2.12, -2.12], "B": [0.05, -0.05]}, "list_of_orders": [{"order": "spins opposed in none of the Fe–Fe pairs at 2.40 Å, all at 3.97 Å and all at 5.15 Å", "energy_meV_per_magnetic_atom": -48}, {"order": "the ground state's order (spins opposed in none of the Fe–Fe pairs at 2.40 Å, half at 3.97 Å and half at 5.15 Å)", "energy_meV_per_magnetic_atom": -45}, {"order": "parallel spins", "energy_meV_per_magnetic_atom": 0}, {"order": "spins opposed in half of the Fe–Fe pairs at 2.40 Å, none at 3.97 Å and all at 5.15 Å", "energy_meV_per_magnetic_atom": 51}, {"order": "spins opposed in all of the Fe–Fe pairs at 2.40 Å, all at 3.97 Å and all at 5.15 Å", "energy_meV_per_magnetic_atom": 74}]}, "structure": {"cell": {"a": 5.832, "b": 3.123, "c": 6.916}, "sites": [["Mo", "4c", 0.0316, 0.25, 0.1676], ["Fe", "4c", 0.1401, 0.25, 0.5572], ["B", "4c", 0.264, 0.25, 0.8643]], "relaxed_in": "r²SCAN", "starting_structure": "a calculated one, made by putting other elements into a structure from the Materials Project or the Crystallography Open Database and relaxing it with the learned potential PET-OMat"}, "ground_state": {"method": "r²SCAN", "program": "dft", "energy_above_hull_meV_per_atom": 44}, "notes_on_the_results": {"notes": ["By their coarse meshes of k-points, the list's energies can be several meV off.", "Spins are parallel out to 3.12 Å, and opposed in half of the Fe–Fe pairs at 3.95 Å and in half at 4.00 Å.", "This is the lowest state found from 19 collinear starts. The list's distances and energies, per Fe, are from rougher runs with fewer k-points, on the structure relaxed from parallel spins. With the two compared states relaxed and with the full k-points, this state lies 56 meV per Fe below parallel spins. The order that is lowest in the list ends 1.3 meV per Fe above this one. The list leaves out further states, from +52 up.", "In its magnetic order, a distortion strains the crystal by up to 0.4% and shifts atoms by up to 0.02 Å, which is averaged out in the structure that is given."]}}